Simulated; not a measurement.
{"formula": "Na3BiCl6", "space_group": "R-3", "property": "Bader charges", "method": {"name": "r²SCAN+rVV10, with Bader's analysis of the density", "program": "our DFT code", "known_error": "In our tests on over 100 crystals, our DFT code's and VASP's mean charges of an element differed by 0.01 e in the median, and by about 0.3 e at most, in perchlorates, where our DFT code's match a calculation with all the electrons."}, "notes": ["A Bader charge is not an oxidation state: in a salt it's usually smaller, and in an alloy it also counts how the atoms share the space.", "Our own script averages the atoms' charges, and gives any maximum of the density on a bond between two like atoms of a non-metal or metalloid to those atoms.", "The values leave out spin–orbit coupling.", "The remaining notes are on the crystal's structure and ground state.", "Without spin–orbit coupling, the gap in r²SCAN+rVV10 of a compound of Pb, Bi or Po can be far wider than the real one, as it is in PbTe and Bi₂Te₃.", "With spin–orbit coupling a gap in r²SCAN+rVV10 is usually too narrow, so it needn't be nearer the real one than the gap without."], "caution": "The crystal's structure or ground state is in some doubt; see the notes after the results.", "values": {"mean_charges_e": {"Na": 0.88, "Bi": 1.78, "Cl": -0.74}, "mean_basin_volumes_Å3": {"Na": 9.3, "Bi": 20.2, "Cl": 35.5}}, "structure": {"cell": {"a": 6.973, "c": 19.051}, "sites": [["Na", "3a", 0, 0, 0], ["Na", "6c", 0, 0, 0.3076], ["Bi", "3b", 0, 0, 0.5], ["Cl", "18f", 0.0197, 0.3164, 0.5876]], "relaxed_in": "r²SCAN+rVV10", "starting_structure": "a calculated one, made by putting other elements into a structure from the Materials Project or the Crystallography Open Database and relaxing it with the learned potential PET-OMat"}, "ground_state": {"method": "r²SCAN+rVV10", "program": "our DFT code", "energy_above_hull_meV_per_atom": 20, "magnetic_order": "none"}, "notes_on_the_results": {"notes": ["The basins leave out 2% of the cell, where the density is under 0.001 electrons per bohr³.", "The remaining notes are on the crystal's structure and ground state.", "Another structure of this formula, one built by analogy with a form of Na₃GdI₆, in space group C2, lies 11 meV per atom below the crystal."]}, "run_times": {"this_property": ["Our DFT code, r²SCAN+rVV10 single point with Bader charges (10 atoms, 162 k-points): 33 s on 4 vCPUs (Intel Xeon)."]}}